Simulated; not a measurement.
{"formula": "Ca6Pd2Al", "space_group": "Immm", "property": "relaxed structure and formation energy", "method": {"name": "r²SCAN", "program": "dft", "known_error": "On alloys and other crystals with few anions or none in our tests, it missed measured formation enthalpies by 0.05 eV per atom and volumes by 1.5% on average. Its competing phases and elements may have used any of our builds. Put on one zero, their energies agreed within 0.13 meV per atom in nine of ten, but about one magnetic run in fifty ended in another state."}, "notes": ["A learned potential took the relaxation's first steps, and DFT finished it. No distortion of lower symmetry was looked for, except any that an order of spins or orbitals brings, so the crystal may be unstable against one.", "The hull is built from a list of measured and predicted phases of these elements, in the same method. Most of those were relaxed by a learned potential and then loosely by DFT, which in a few left the potential's cell as it was.", "In our tests the cohesive energies of 22 transition metals missed by 0.4 eV per atom on average, and a compound carries its elements' errors in proportion.", "The states at the Fermi level are averaged over about 0.1 eV.", "A label such as Ca1 counts that element's sites, in the structure's order.", "The formation energy is relative to fcc Ca, fcc Pd (ferromagnetic in r²SCAN, unlike the real metal; the moments lower that metal by about 10 meV per Pd atom) and fcc Al.", "Our list of phases has no other structure of this formula, so none was compared."], "caution": "Some of these results are doubtful; see the notes after them.", "values": {"formation_energy_eV_per_atom": -0.418, "energy_above_hull_meV_per_atom": 31, "cohesive_energy_eV_per_atom": 3.12, "band_gap_eV": 0.0, "states_at_fermi_level_per_eV_per_atom": 0.56, "unenhanced_sommerfeld_coefficient_mJ_per_K2_per_mol_of_atoms": 1.32, "density_g_per_cm3": 3.05, "volume_Å3_per_atom": 29.07, "magnetic_order": "ferromagnetic", "kind_of_order_is_decided_in_this_method": true, "net_moment_μB_per_formula_unit": 0.63, "dimensions_of_bonding": 3, "is_polar": false, "nearest_neighbours_Å": {"Pd–Al": 2.69, "Ca–Pd": 2.87, "Pd–Pd": 2.91, "Ca–Al": 3.31}, "neighbours": {"Ca1": "3 Pd (1 at 2.93 and 2 at 3.29 Å), 8 Ca at 3.51 to 3.76 Å and 1 Al at 3.56 Å", "Ca2": "2 Pd at 2.87 and 3.29 Å, 2 Al at 3.31 and 3.36 Å and 7 Ca at 3.62 to 3.76 Å", "Ca3": "3 Pd (1 at 3.01 and 2 at 3.02 Å), 2 Al at 3.34 and 3.71 Å and 5 Ca (1 at 3.46, 2 at 3.68 and 2 at 3.74 Å)", "Pd1": "1 Al at 2.69 Å and 8 Ca (2 at 2.87, 2 at 3.01 and 4 at 3.29 Å)", "Pd2": "1 Pd at 2.91 Å and 8 Ca (2 at 2.93, 4 at 3.02 and 2 at 3.29 Å)", "Al1": "2 Pd at 2.69 Å (180° apart) and 8 Ca (4 at 3.31 and 4 at 3.34 Å)", "Al2": "12 Ca (4 at 3.36, 4 at 3.56 and 4 at 3.71 Å) [icosahedron]"}, "lowest_mixture_of_other_formulas": [{"formula": "Ca5Pd2", "space_group": "C2/c", "share_of_atoms": 0.702, "formation_energy_eV_per_atom": -0.484, "structure_is_from": "the Materials Project"}, {"formula": "Ca8Al3", "space_group": "P-1", "share_of_atoms": 0.168, "formation_energy_eV_per_atom": -0.185, "structure_is_from": "the Materials Project"}, {"formula": "Ca2PdAl3", "space_group": "P6_3/mmc", "share_of_atoms": 0.131, "formation_energy_eV_per_atom": -0.598, "structure_is_from": "Alexandria"}], "energy_above_that_mixture_meV_per_atom": 31}, "structure": {"cell": {"a": 9.699, "b": 9.711, "c": 11.111}, "sites": [["Ca", "8l", 0, 0.1809, 0.158], ["Ca", "8m", 0.3095, 0, 0.247], ["Ca", "8n", 0.3216, 0.2936, 0], ["Pd", "4e", 0.2228, 0, 0], ["Pd", "4i", 0, 0, 0.3689], ["Al", "2b", 0, 0.5, 0.5], ["Al", "2d", 0.5, 0, 0.5]], "relaxed_in": "r²SCAN", "before_relaxation": {"source": "a calculated one from the Alexandria database", "space_group": "Immm", "cell": {"a": 9.653, "b": 9.732, "c": 11.187}, "sites": [["Ca", "8l", 0, 0.1827, 0.1576], ["Ca", "8m", 0.3093, 0, 0.2476], ["Ca", "8n", 0.3201, 0.2953, 0], ["Pd", "4e", 0.2198, 0, 0], ["Pd", "4i", 0, 0, 0.3662], ["Al", "2b", 0, 0.5, 0.5], ["Al", "2d", 0.5, 0, 0.5]]}}, "notes_on_the_results": {"notes": ["The relaxed crystal is itself among the listed phases, one from Alexandria.", "DFT often gives a metal weak moments that the real one lacks, so this one's may not be real."]}, "run_times": {"relaxation_and_ground_state": ["The learned potential PET-MAD, first guess at the structure, which DFT may not use (18 atoms): 8 s on 4 vCPUs (AMD EPYC).", "r²SCAN single point, 2 runs (18 atoms): 21 s (72 k-points, light settings) and 41 s (16 k-points, spin-polarised) on 4 vCPUs (Intel Xeon).", "r²SCAN single point, 10 runs: from 12 s (18 atoms, 192 k-points) to 4.7 min (36 atoms, 32 k-points, spin-polarised, light settings) on 16 vCPUs (Intel Xeon), summing to 11 min.", "r²SCAN relaxation, 2 runs (18 atoms, 72 k-points, 4 steps): 15 s and 61 s (spin-polarised) on 16 vCPUs (Intel Xeon).", "r²SCAN single point with band energies (18 atoms, 192 k-points, bands at 90 k-points, spin-polarised): 2.4 min on 16 vCPUs (Intel Xeon).", "Together these used 4.1 vCPU-hours."]}}